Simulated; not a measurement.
{"formula": "Ca3N2", "space_group": "Ia-3", "property": "quasiparticle band gap", "method": {"name": "G₀W₀ from r²SCAN, without phonons or spin–orbit coupling", "program": "dft", "known_error": "In our tests on 44 semiconductors without heavy atoms, none an oxide, G₀W₀ from r²SCAN missed the measured band gap by 0.15 eV on average, and was more often too wide."}, "notes": ["The DFT code gives the quasiparticle levels, and our own scripts extrapolate them in plane waves and k-points and interpolate them onto a denser mesh of k-points.", "Coordinates of k are in the reciprocal axes of the conventional cell."], "values": {"band_gap_eV": 2.19, "gap_type": "indirect, but nearly direct", "valence_top_at": "H", "conduction_bottom_at": "Γ", "least_direct_gap_eV": 2.24, "least_direct_gap_at": "Γ", "numerical_error_eV": 0.07, "quasiparticle_weight_at_valence_top": 0.72, "quasiparticle_weight_at_conduction_bottom": 0.79, "gap_between_the_same_states_in_r²SCAN_eV": 1.54, "gap_between_the_same_states_with_bare_exchange_eV": 8.1}, "measured": ["Measured: band gap 1.55 eV (α, anti-bixbyite)."], "structure": {"cell": {"a": 11.402}, "sites": [["Ca", "48e", 0.096, 0.1396, 0.6326], ["N", "8a", 0, 0, 0], ["N", "24d", 0.2893, 0, 0.25]], "relaxed_in": "r²SCAN", "starting_structure": "a calculated one from the Materials Project"}, "ground_state": {"method": "r²SCAN", "program": "dft", "energy_above_hull_meV_per_atom": 0, "band_gap_eV": 1.54, "magnetic_order": "none"}, "notes_on_the_results": {"notes": ["Other k-points, in another valley or along a flat band, lie so near an edge in energy that whether the gap is direct is too close to tell. Taken at face value, the valence band is about as high at a point near k = (0.5, 0.1, 0) as at H.", "On 8 k-points, with the screening and the empty bands cut off at 100 eV, G₀W₀'s gap is an unconverged 1.80 eV. Extrapolating the mesh, from 2 and 8 points, changes that by +0.03 eV. Extrapolating the basis, by runs with harder PAW files and cutoffs of up to 260 eV on a coarser mesh, and by a remainder that is fitted to higher cutoffs in small cells, changes it by +0.37 eV. The numerical error is about ±0.07 eV, mostly from the basis."]}, "run_times": {"this_property": ["G₀W₀@r²SCAN quasiparticle energies with their ground state, 3 runs (40 atoms): from 35 s (1 k-point, 1,843 bands, 100 eV screening cutoff) to 81 s (2 k-points, 1,843 bands, 100 eV screening cutoff) on 4 vCPUs (AMD EPYC), summing to 3.2 min.", "G₀W₀@r²SCAN quasiparticle energies with their ground state, 2 runs (40 atoms): 70 s (2×2×2 k-mesh, 1,843 bands, 100 eV screening cutoff) and 71 s (1 k-point, 3,727 bands, 165 eV screening cutoff) on 16 vCPUs (AMD EPYC).", "G₀W₀@r²SCAN quasiparticle energies with their ground state (40 atoms, 1 k-point, 7,216 bands, 260 eV screening cutoff): 7.1 min on 60 vCPUs (Intel Xeon).", "Together these used 8.0 vCPU-hours."]}}